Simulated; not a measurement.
{"formula": "C7H7N13O7", "space_group": "P-1", "property": "refractive index and optical absorption", "method": {"name": "r²SCAN+rVV10 by independent particles, moved to HSE06's gap, without excitons, local fields, phonons or spin–orbit coupling", "program": "dft", "known_error": "In our tests on three crystals of molecules or rare-gas atoms the refractive index was 6 to 9% too high, partly because their relaxed cells are denser than the measured ones."}, "notes": ["Local fields, which are strong in a molecule or a molecular ion, would lower the index most along its bonds, and can halve the birefringence, though they hardly changed a carbonate's.", "The onsets rest on HSE06's gap, which is too narrow in such crystals, and leave out excitons, which lower a real edge and so take back much of that error, or reverse it. In our two tests, that gap lay 0.3 and 0.4 eV above the measured edge of absorption.", "Coordinates of k are in the reciprocal axes of the conventional cell.", "The remaining notes are on the crystal's structure and ground state.", "In a crystal of molecules, the gap in r²SCAN+rVV10 was typically 35 to 45% narrower than by G₀W₀ in our tests."], "structure": {"cell": {"a": 8.337, "b": 8.748, "c": 9.876, "alpha": 83.43, "beta": 66.9, "gamma": 76.4}, "sites": [["C", "2i", 0.0036, 0.3138, 0.1491], ["C", "2i", 0.1222, 0.5475, 0.6529], ["C", "2i", 0.1742, 0.2692, 0.552], ["C", "2i", 0.2118, 0.4179, 0.5529], ["C", "2i", 0.308, 0.1975, 0.4254], ["C", "2i", 0.3512, 0.0444, 0.3628], ["C", "2i", 0.4499, 0.8634, 0.1974], ["H", "2i", 0.002, 0.1013, 0.2758], ["H", "2i", 0.0636, 0.4373, 0.8698], ["H", "2i", 0.2497, 0.8475, 0.9467], ["H", "2i", 0.3032, 0.6637, 0.9522], ["H", "2i", 0.4147, 0.6837, 0.3624], ["H", "2i", 0.4309, 0.1, 0.1265], ["H", "2i", 0.4749, 0.7131, 0.7364], ["O", "2i", 0.0012, 0.0868, 0.6225], ["O", "2i", 0.0948, 0.6953, 0.2583], ["O", "2i", 0.1391, 0.028, 0.0542], ["O", "2i", 0.2038, 0.1175, 0.8281], ["O", "2i", 0.2964, 0.7539, 0.8868], ["O", "2i", 0.3517, 0.4061, 0.0712], ["O", "2i", 0.4236, 0.4345, 0.8346], ["N", "2i", 0.0219, 0.7789, 0.7297], ["N", "2i", 0.0179, 0.2162, 0.6458], ["N", "2i", 0.0594, 0.5379, 0.8024], ["N", "2i", 0.0735, 0.2876, 0.0039], ["N", "2i", 0.1015, 0.694, 0.6055], ["N", "2i", 0.1395, 0.1392, 0.9619], ["N", "2i", 0.3498, 0.9109, 0.4376], ["N", "2i", 0.3566, 0.4362, 0.4356], ["N", "2i", 0.4105, 0.0205, 0.2149], ["N", "2i", 0.4105, 0.3034, 0.361], ["N", "2i", 0.4103, 0.8, 0.3344], ["N", "2i", 0.419, 0.3517, 0.9461], ["N", "2i", 0.4835, 0.1957, 0.9379]], "relaxed_in": "r²SCAN+rVV10", "starting_structure": "a measured one from the Crystallography Open Database"}, "values": {"refractive_index_at_long_wavelengths": 1.87, "electronic_permittivity": 3.5, "refractive_index_at_589_nm": 1.95, "refractive_index_at_589_nm_by_polarisation": {"at 13° from a": 1.56, "at 47° from b": 1.93, "at 43° from b": 2.28}, "birefringence_at_long_wavelengths": 0.613, "birefringence_at_589_nm": 0.722, "abbe_number": 14, "onset_of_direct_absorption_at_1_per_μm_eV": 3.34, "onset_above_band_gap_eV": 0.02, "onset_of_direct_absorption_at_10_per_μm_eV": 3.41, "direct_absorption_at_589_nm_per_μm": 0, "efficiency_of_an_ideal_solar_cell_0.5_μm_thick_by_direct_absorption_percent": 2.0}, "ground_state": {"method": "r²SCAN+rVV10", "program": "dft", "energy_above_hull_meV_per_atom": 471, "magnetic_order": "none"}, "notes_on_the_results": {"notes": ["Every transition is moved up by 0.89 eV, which makes the least direct gap 3.34 eV, as in HSE06. That is also its band gap, to within 0.02 eV.", "The transition across r²SCAN+rVV10's least direct gap, at the zone-boundary point k = (0, 0, 0.5), is forbidden or nearly so: its Kane energy 2|p|²/m is under 0.01 eV. The first transition at that point whose mean Kane energy is 1 eV or more lies 1.35 eV higher. But absorption is strong just above that gap, so the transition across the least direct gap doesn't describe the edge.", "Some polarisation reaches 1 per μm at 3.34 eV, and at 3.45 eV all of them do, a spread of 0.12 eV. The first polarisation lies at 32° from b and the last at 26° from a, 78° apart.", "Up to 10 eV, the mean ε₂, smoothed by 0.1 eV, has peaks of 1.7 at 3.5 eV, 5.0 at 4.7 eV, 3.2 at 6.3 eV and 2.2 at 7.2 eV."]}, "run_times": {"this_property": ["HSE06 single point with band energies (68 atoms, 18 k-points, bands at 7 k-points): 26 s on 32 vCPUs (AMD EPYC).", "r²SCAN+rVV10 single point with independent-particle optics (68 atoms, 36 k-points, 301 bands, k·p interpolation between the k-points): 44 s on 16 vCPUs (AMD EPYC).", "r²SCAN+rVV10 single point with independent-particle optics (68 atoms, 36 k-points, 1 k-point for the optics, 87 empty bands): 46 s on 16 vCPUs (AMD EPYC).", "Together these used 38 vCPU-minutes."]}}